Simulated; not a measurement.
{"material": "amorphous C₇₄H₁₉B₇ at 2.886 g/cm³", "nominal_atomic_percent": {"B": 7.0, "C": 74.0, "H": 19.0}, "how_its_cells_were_made": "Learned potentials (NEPs) cooled 6 melts of about 116 atoms (starting temperature 4000 K) at 8.8 to 560 K/ps, at the stated density. Of several coolings of each, the amorphous one of lowest energy was annealed by the learned potential PET-MAD. The amorphous ones were 6 from NEP89. VASP, in r²SCAN+rVV10 without spin, then relaxed each glass's atoms at 0 K. Springs hindered gas molecules from forming while it was hot. The density is an input. So fast a quench leaves far more dangling bonds than a real film has, and the composition may really crystallise or unmix.", "cell": "Number 2 of 6. One cell's values scatter about the glass's.", "atoms_in_the_cell": {"B": 8, "C": 86, "H": 22}, "structure": {"method": "A learned potential's quench, last relaxed in r²SCAN+rVV10 by our DFT code.", "cubic_cell_side_angstrom": 8.693, "positions_angstrom": {"B": [[2.67, 1.08, 7.18], [4.25, 4.11, 0.13], [0.52, 8.45, 5.06], [4.83, 0.57, 0.98], [4.52, 6.03, 6.32], [7.36, 2.14, 1.55], [3.6, 3.44, 2.27], [8.66, 6.57, 2.2]], "C": [[6.9, 0.69, 2.12], [6.67, 4.7, 1.65], [2.12, 2.87, 1.81], [5.61, 0.34, 3.67], [0.95, 5.46, 2.41], [4.15, 5.7, 0.37], [5.51, 4.87, 3.87], [6.78, 7.88, 1.47], [5.77, 5.57, 2.49], [0.96, 3.51, 6.07], [6.14, 3.24, 1.41], [7.13, 4.21, 7.51], [2.7, 1.41, 5.65], [0.19, 2.19, 0.16], [7.34, 0.34, 8.25], [3.04, 2.02, 8.4], [3.56, 8.25, 1.45], [1.64, 1.66, 3.7], [5.41, 2.97, 0.0], [3.23, 7.78, 4.77], [2.83, 5.55, 3.76], [4.85, 0.8, 4.76], [7.73, 6.93, 3.4], [2.33, 3.71, 6.14], [3.42, 0.53, 4.63], [3.02, 0.73, 2.02], [1.03, 1.04, 0.71], [8.22, 8.3, 3.85], [7.33, 5.56, 0.52], [0.49, 3.55, 0.23], [8.35, 2.42, 2.84], [2.07, 7.11, 6.72], [6.2, 7.85, 6.68], [2.27, 7.56, 0.84], [5.18, 2.76, 2.57], [5.27, 1.75, 5.74], [2.58, 6.14, 0.35], [8.51, 6.87, 7.16], [5.51, 5.56, 5.19], [7.1, 0.6, 3.58], [5.41, 1.2, 2.37], [7.6, 1.91, 3.98], [4.39, 5.89, 1.9], [1.05, 2.55, 2.83], [1.97, 5.83, 7.65], [0.54, 5.82, 5.03], [8.51, 7.81, 8.44], [5.24, 3.53, 3.86], [5.34, 7.67, 7.91], [5.26, 7.64, 3.35], [2.09, 5.18, 1.45], [7.94, 7.03, 0.93], [8.33, 4.64, 8.42], [3.17, 2.87, 5.31], [6.91, 5.77, 5.59], [6.62, 1.81, 6.35], [1.82, 3.87, 0.74], [6.47, 5.63, 7.94], [7.03, 0.38, 6.8], [4.03, 7.28, 2.52], [2.81, 1.01, 3.35], [5.07, 6.2, 7.93], [1.88, 8.5, 7.41], [6.04, 8.39, 0.31], [7.7, 2.17, 5.32], [7.49, 4.49, 6.11], [3.3, 4.98, 2.44], [0.26, 4.78, 6.16], [7.85, 5.9, 4.43], [4.54, 1.7, 8.63], [1.25, 8.38, 0.02], [0.39, 2.37, 5.65], [4.7, 3.05, 5.2], [0.46, 5.52, 7.48], [2.89, 3.57, 8.35], [2.95, 7.03, 3.57], [7.08, 6.61, 6.81], [6.38, 6.98, 2.68], [1.39, 5.23, 3.87], [7.58, 1.8, 8.56], [1.25, 1.28, 5.09], [0.81, 7.12, 5.87], [3.44, 7.16, 6.03], [6.64, 2.75, 7.74], [2.34, 1.62, 1.05], [2.74, 4.6, 7.15]], "H": [[7.47, 4.47, 2.33], [1.69, 7.41, 1.75], [1.29, 4.17, 4.02], [4.37, 8.16, 7.87], [3.9, 7.96, 6.57], [0.51, 0.73, 1.62], [0.26, 8.64, 3.09], [1.99, 7.41, 3.22], [5.02, 3.82, 5.92], [1.07, 0.31, 6.87], [5.14, 7.09, 4.31], [3.4, 5.21, 4.61], [5.66, 7.82, 5.73], [4.61, 1.59, 6.57], [7.23, 3.74, 5.38], [0.24, 4.64, 2.22], [4.01, 3.43, 1.15], [7.96, 0.18, 6.25], [7.73, 4.93, 3.93], [3.8, 4.86, 6.89], [2.8, 3.08, 4.31], [4.91, 1.16, 7.79]]}}, "density": {"method": "It's an input.", "g_per_cm3": 2.89}, "pressure": {"method": "The static pressure at that density, in r²SCAN+rVV10 by our DFT code.", "known_error": "It was within 1.5 GPa of VASP's in 19 films. It depends on the quench, and isn't a prediction of a deposited film's stress.", "caution": "Some of these results are doubtful; see the notes after them.", "gpa": 18.0, "notes_on_the_results": {"caution": ["At this density the quenched network is strongly compressed, so the values below aren't those of a film that is free of stress."]}}, "thermal_conductivity": {"method": "Calculated by the harmonic theory of Allen and Feldman, in r²SCAN+rVV10 without spin, by our plane-wave PAW DFT code. That relaxed the cell's atoms again at its volume, to 0.003 eV/Å, and found its force constants by perturbation theory, at 500 eV and the k-point (¼, ¼, ¼). They were interpolated to 4×4×4 wavevectors. The long-ranged forces of the Born charges are left out in this cell, where the filled and empty levels at that k-point, which may be a defect's, lie within 0.5 eV, and the levels there are smeared by 0.05 eV. A mode's diffusivity sums its couplings to the others by the heat flux, and we gave that sum's delta function a Gaussian's standard deviation of 2.9 meV, which is four spacings of the lower half of the modes. The modes have Bose–Einstein statistics, and the structure is frozen at every temperature. Anharmonicity, the long free paths of sound waves, any electrons' heat and a film's interfaces are left out.", "known_error": "It failed its check, and can read far too low. For 17 films of silicon nitride, silicon and carbon at room temperature, it gave a median 0.7 of the measured value, and 0.4 to 1.0 for eight in ten. It told them apart no better than one constant does. Hydrogenated silicon came out at a third of the measured value, and a bulk diamond-like carbon at under a tenth. Three carbon films read 0.8 to 1.5 at room temperature, and 0.4 to 0.9 at 100 K.", "cautions": ["Some of these results are doubtful; see the notes after them."], "at_300_k_w_per_m_k": 2.04, "along_x_y_and_z_at_300_k_w_per_m_k": [2.07, 2.14, 1.91], "by_temperature_w_per_m_k": {"100 K": 0.467, "150 K": 0.889, "200 K": 1.31, "250 K": 1.7, "300 K": 2.04, "400 K": 2.55, "500 K": 2.89, "600 K": 3.12}, "notes_on_the_results": {"cautions": ["In this cell, halving or doubling the Gaussian changes the value at 300 K by 18%.", "In this cell, halving or doubling the Gaussian changes the value at 100 K by 51%."]}}, "run_times": ["r²SCAN+rVV10 relaxation, perturbation theory and Allen–Feldman sums in our DFT code (116 atoms): 372 s on 16 vCPUs (AMD EPYC)."]}